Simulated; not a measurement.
{"film": "amorphous Ga₂O₃", "defect": "one added H", "method": "Plane-wave PAW DFT in VASP 6.6.1, with the potentials In_d, Ga_d_GW, Zn, O and H, at 450 eV, in a periodic amorphous cell of about 72 metal atoms, made self-consistent at the one k-point (¼, ¼, ¼). Each run begins with a rough one in PBEsol, which in a charged cell gives a BRMIX warning, as it starts from neutral atoms. Every run is a single point at a structure that r²SCAN relaxed in our DFT code, in a cell that a learned potential had quenched. A defect's structure is a minimum from a search about one site. It needn't be the lowest there, nor its charge the stable one. The cell has one defect for about 100 O, and a uniform background cancels any charge. Its O are matched to the perfect film's by the least movement, which also names any vacant site, and a distance from the defect is from the nearest of that site and its H. r²SCAN and LAK are meta-GGAs, and HSE06 is a screened hybrid. A quadrupole coupling, as NMR sees it, is C_Q = eQV_zz/h, where V_zz is the largest principal value in size of the electric field gradient at the nucleus, with the atoms at rest and no spin. η is that tensor's asymmetry, from 0 to 1, and near 1 the sign of C_Q means little. Q is 2.85783 for ²H, −25.58 for ¹⁷O, 772 for ¹¹⁵In, 107 for ⁷¹Ga and 122 for ⁶⁷Zn, in mb (Pyykkö, Mol. Phys. 116, 1328, 2018), the last good to 8%. The cores are frozen, so their polarisation is left out. The atoms described are any H, any hydroxyl's O, the nearest metal to any H on metal and, where electrons are trapped, the nearby metal or pair of metals whose spheres gain most s electrons in r²SCAN. Beside an H, those must also match the metals that hold the electrons in our DFT code. If that leaves no O or no metal, the most changed one is added, which is that within 4 Å whose 1s level the defect moves most, up or down. In, Ga and Zn count as bonded to O within 2.65, 2.35 and 2.5 Å, and to H within 2.45, 2.2 and 2.25, and H to O within 1.3.", "film's_making": "The film is modelled by 8 cubic, periodic and stoichiometric cells of 180 atoms, with no surface and no hydrogen of their own. A learned potential cooled each from a melt, at 10 K/ps from 1,900 to 700 K, at no pressure. r²SCAN relaxed the cells to zero pressure, though a cube keeps a shear stress of about 1 GPa, and aged them: it put a vacancy (neutral, and +2) or a proton at each O, or a hydride beside each metal atom, relaxed, undid that and relaxed again, and kept any form that was over 0.04 eV lower with no O–O or metal–metal bond. A wider search can still find lower ones. A sputtered or ALD film isn't made so, and its structure may differ.", "known_errors": "Against PySCF's r²SCAN with all electrons in 11 small molecules, the gradients at In, Ga and Zn were on average 10 to 12% too small with the usual potentials, and 2 to 4% with semicore ones, which free the next s and p shells. With either they were about 4% too small at O, and 3% too large at H. In four cells of amorphous InGaZnO₄, semicore potentials raised In's by 10%, Ga's by 9% and Zn's by 4%. No value here is corrected for that. In five defects' cells with the usual potentials, a cutoff of 600 eV or four k-points moved an element's in r²SCAN by under 1% on average. No larger cell was tried, and no second code has repeated a film.", "lab_check": "Against seven measured couplings of Zn, Ga and O in crystalline oxides and hydroxides, r²SCAN's median miss was 20%, which misses our bar of 15%, LAK's 20% and HSE06's 18%. r²SCAN's were 20 to 26% too small at three Ga, 43% at the one Zn, and up to 17% too large at three O. With semicore potentials, which we tried afterwards, its median miss was 18%. We found none at In or H, or in a film.", "series": "Quadrupole couplings: added H atoms in amorphous Ga₂O₃", "cell": {"name": "cell 2, site 154", "atoms_with_no_defect": "Ga72 O108", "side_Å": 12.88, "film's_density_g/cm³": 5.26}, "charge": "+1", "hydrogen_is": "a hydroxyl", "atoms_within_4_Å_of_the_defect_or_described_below,_by_their_numbers_in_this_cell,_xyz_in_Å": "H 180: 0.00 0.00 0.00; O 154: -0.93 0.06 0.27; Ga 16: -1.83 1.29 -0.97; Ga 46: -1.14 -0.07 2.19; O 98: 0.27 1.26 2.42; O 138: 2.44 -0.24 -1.26; O 162: 1.90 2.05 0.08; O 125: -0.82 0.97 -2.54; O 155: -0.81 2.72 -0.18; Ga 37: 0.29 2.69 1.29; O 111: 0.28 -1.19 2.95; Ga 27: 2.27 1.66 -1.73; O 120: -3.19 -0.24 -1.06; Ga 56: 1.57 0.16 3.00; O 92: -2.42 -1.47 1.94; Ga 51: 3.51 -0.44 0.21; O 83: 0.72 -1.53 -3.21; Ga 70: -0.90 -0.60 -3.49; O 99: 3.04 -0.35 2.03; O 105: 1.75 -3.28 -0.72; Ga 61: -3.58 -1.17 0.52; O 100: -2.49 1.01 2.91", "nuclei": [{"nucleus": "²H of atom 180", "is": "a hydroxyl's H", "neighbours_(and_how_many_O_each_metal_has)": "nearest O at 0.968 and 2.74 Å; its O has Ga at 1.94 Å (5 O), Ga at 1.97 Å (5 O)", "C_Q_MHz": {"r²SCAN": 0.292, "LAK": 0.293, "HSE06": 0.293}, "η": {"r²SCAN": 0.08, "LAK": 0.09, "HSE06": 0.09}}, {"nucleus": "¹⁷O of atom 154", "is": "a hydroxyl's O", "neighbours_(and_how_many_O_each_metal_has)": "Ga at 1.94 Å (5 O), Ga at 1.97 Å (5 O); H at 0.968 Å", "from_the_defect_Å": 0.97, "in_the_perfect_film": "Ga at 1.85 Å (5 O), Ga at 1.85 Å (5 O), Ga at 1.96 Å (5 O)", "moved_from_there_Å": 0.62, "in_the_perfect_film_in_r²SCAN": {"C_Q_MHz": 3.53, "η": 0.95}, "C_Q_MHz": {"r²SCAN": 7.76, "LAK": 7.58, "HSE06": 7.83}, "η": {"r²SCAN": 0.9, "LAK": 0.99, "HSE06": 0.87}}, {"nucleus": "⁷¹Ga of atom 46", "is": "the most changed metal within 4 Å", "neighbours": "O at 1.88, 1.91, 1.94, 1.95 and 1.96 Å; nearest metal Ga at 2.83 Å", "from_the_defect_Å": 2.47, "in_the_perfect_film": "O at 1.85, 1.89, 1.92, 1.92 and 2.02 Å; nearest metal Ga at 2.83 Å", "moved_from_there_Å": 0.08, "in_the_perfect_film_in_r²SCAN": {"C_Q_MHz": -10.1, "η": 0.2}, "C_Q_MHz": {"r²SCAN": 16.7, "LAK": 16.8, "HSE06": 17.2}, "η": {"r²SCAN": 0.51, "LAK": 0.49, "HSE06": 0.5}}], "other_atoms_within_4_Å": {"columns": "the atom (and its neighbours), its distance from the defect in Å, C_Q in MHz in the perfect film in r²SCAN, the same here in r²SCAN, LAK and HSE06, and η here in r²SCAN", "rows": ["Ga 16 (5 O) 2.44 -10.9 11.8 11.9 12.1 0.80", "O 98 (Ga3) 2.74 4.31 4.02 3.77 4.16 0.33", "O 138 (Ga3) 2.75 5.41 -4.94 -4.69 -5.06 0.99", "O 162 (Ga3) 2.79 3.78 4.02 3.78 4.18 0.12", "O 125 (Ga3) 2.84 6.27 6.03 5.67 6.21 0.40", "O 155 (Ga3) 2.85 6.43 6.39 6.05 6.57 0.24", "Ga 37 (5 O) 2.99 14.8 12.6 12.9 13.0 0.52", "O 111 (Ga3) 3.19 5.38 5.48 5.07 5.67 0.26", "Ga 27 (5 O) 3.31 17.3 17.6 17.5 17.9 0.71", "O 120 (Ga4) 3.37 -1.82 2.49 2.36 2.56 0.68", "Ga 56 (4 O) 3.39 19.5 21.1 21.1 21.9 0.81", "O 92 (Ga3) 3.43 4.93 6.14 5.78 6.31 0.39", "Ga 51 (4 O) 3.54 -18.1 -18.3 -18.4 -19.2 0.32", "O 83 (Ga3, was Ga4) 3.63 2.59 3.12 2.92 3.26 0.64", "Ga 70 (4 O) 3.65 22.0 20.7 20.8 21.5 0.57", "O 99 (Ga3) 3.68 5.59 5.55 5.12 5.78 0.44", "O 105 (Ga3) 3.78 4.61 4.50 4.12 4.69 0.64", "Ga 61 (5 O) 3.80 20.8 -7.4 -7.6 -7.8 0.78", "O 100 (Ga3) 3.96 5.24 5.51 5.30 5.61 0.53"]}, "run_times": ["r²SCAN ground state, with core levels and field gradients, in VASP, 2 runs (180 to 181 atoms): 594 to 688 s each on 16 vCPUs (AMD EPYC).", "LAK ground state, with core levels and field gradients, in VASP (181 atoms): 646 s on 16 vCPUs (AMD EPYC).", "HSE06 ground state, with core levels and field gradients, in VASP (181 atoms): 3,597 s on 16 vCPUs (AMD EPYC)."]}